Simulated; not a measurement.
{"formula": "GdBiO3", "space_group": "Cm", "property": "Mössbauer parameters", "of": {"nucleus": "155Gd"}, "method": {"name": "r²SCAN", "program": "dft", "known_error": "In our tests its isomer shifts missed 17 measured ones by 0.02 mm/s on average, of a range of 0.7."}, "notes": ["The parameters are for atoms at rest. Velocities are for the γ ray of 86.5 keV. The coupling is eQVzz, for the ground level's tabulated quadrupole moment Q of +1270 mb (Stone, IAEA, INDC(NDS)-0833, 2021).", "The isomer shift is against a source in SmPd₃, from the density at the nucleus by a straight line that is fitted to the measured shifts of 17 sites. Thirteen of those sites are in closely related silicides, and none is in an oxide. In our tests on three metals, Vzz was 0.4 to 1.6 times the measured one.", "Spin–orbit coupling is left out, which can move the gradients at and beside Gd and Bi. In our tests it moved some heavy elements' by next to nothing, and Bi's in Bi₂Se₃ by over half.", "The gradients are those of the magnetic state, whose order, uneven filling of the orbitals or slight distortion can give a site a gradient or an asymmetry that the structure's symmetry forbids.", "The remaining notes are on the crystal's structure and ground state.", "With spin–orbit coupling a gap in r²SCAN is usually too narrow, so it needn't be nearer the real one than the gap without.", "r²SCAN can choose the wrong magnetic order, or give one to a crystal that really has none."], "values": {"sites": {"Gd": {"isomer_shift_mm_per_s": 0.47, "quadrupole_coupling_mm_per_s": 7.65, "Vzz_1e21_V_per_m2": 17.4, "asymmetry": 0.53, "Vzz_axis": "at 79° to its shortest bond (to O)"}}}, "structure": {"cell": {"a": 8.934, "b": 8.694, "c": 4.452, "beta": 89.48}, "sites": [["Gd", "4b", 0, 0.2441, 0], ["Bi", "2a", 0.1872, 0, 0.5162], ["Bi", "2a", 0.7133, 0, 0.64], ["O", "2a", 0.1074, 0, 0.9812], ["O", "2a", 0.4974, 0, 0.856], ["O", "4b", 0.0345, 0.1859, 0.4924], ["O", "4b", 0.2593, 0.3202, 0.9395]], "relaxed_in": "r²SCAN", "starting_structure": "a calculated one from the Alexandria database"}, "ground_state": {"method": "r²SCAN", "program": "dft", "energy_above_hull_meV_per_atom": 72, "magnetic_order": "antiferromagnetic"}, "notes_on_the_results": {"notes": ["No hyperfine field is given, since in our tests at Eu and Gd its contact part was 3 to 8 times the whole measured field.", "The remaining notes are on the crystal's structure and ground state.", "Without spin–orbit coupling, a wide gap in r²SCAN of an oxide of Bi is typically within about 10% of the measured edge of absorption."]}, "run_times": {"this_property": ["r²SCAN single point with electric field gradients (20 atoms, 108 k-points, spin-polarised): 36 s on 16 vCPUs (AMD EPYC)."]}}